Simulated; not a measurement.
{"formula": "FeTiIrO6", "space_group": "P-31c", "property": "electric field gradients and quadrupole couplings", "method": {"name": "r²SCAN+U (U = 2.5 eV on Fe and 1.4 eV on Ti)", "program": "dft", "known_error": "These runs use the DFT code's usual PAW data, as the ground state did."}, "notes": ["The gradients are for atoms at rest. Vzz is the tensor's principal value of largest size. A coupling is the size of eQVzz/h, for the isotope's tabulated quadrupole moment Q (Stone, IAEA, INDC(NDS)-0833, 2021).", "Spin–orbit coupling is left out, which can move the gradients at and beside Ir. In our tests it moved some heavy elements' by next to nothing, and Bi's in Bi₂Se₃ by over half.", "The gradients are those of the magnetic state, whose order, uneven filling of the orbitals or slight distortion can give a site a gradient or an asymmetry that the structure's symmetry forbids. Where it makes a site's atoms differ, the largest is given. An NQR line leaves out the hyperfine field of that order, which would split it.", "The gradient at Ir depends on how its open d shell is filled, which spin–orbit coupling, left out here, can change. In our tests on four salts of Fe with nearly degenerate d orbitals, the splittings were mostly 1.6 to 3 times too large.", "The remaining notes are on the crystal's structure and ground state.", "The magnetic orders were compared without spin–orbit coupling, which is strong on Ir, and can change which is lowest.", "r²SCAN+U can choose the wrong magnetic order, or give one to a crystal that really has none."], "caution": "Some of these results are doubtful; see the notes after them.", "values": {"sites": {"Fe": {"Vzz_1e21_V_per_m2": -0.43, "asymmetry": 0.0}, "Ti": {"Vzz_1e21_V_per_m2": 0.18, "asymmetry": 0.0, "isotope": "49Ti", "quadrupole_coupling_size_MHz": 1.07, "highest_NQR_line_MHz": 0.228}, "Ir": {"Vzz_1e21_V_per_m2": 8.6, "asymmetry": 0.0, "Vzz_axis": "along c", "isotope": "191Ir", "quadrupole_coupling_size_MHz": 170, "highest_NQR_line_MHz": 84.8}, "O": {"Vzz_1e21_V_per_m2": 7.72, "asymmetry": 0.48, "isotope": "17O", "quadrupole_coupling_size_MHz": 4.78, "highest_NQR_line_MHz": 1.38}}}, "structure": {"cell": {"a": 4.965, "c": 8.809}, "sites": [["Fe", "2b", 0, 0, 0], ["Ti", "2c", "1/3", "2/3", 0.25], ["Ir", "2d", "2/3", "1/3", 0.25], ["O", "12i", 0.001, 0.3392, 0.1286]], "relaxed_in": "r²SCAN+U (U = 2.5 eV on Fe and 1.4 eV on Ti)", "starting_structure": "a calculated one from the Alexandria database"}, "ground_state": {"method": "r²SCAN+U", "program": "dft", "energy_above_hull_meV_per_atom": 97, "magnetic_order": "ferrimagnetic"}, "notes_on_the_results": {"notes": ["By Löwdin's projections in the DFT code, Ir's d orbitals hold 6.80 electrons, and dxy + dx²−y² − (dxz + dyz)/2 − dz² is +0.05, with z along the axis of Vzz. These counts move charge from anions to cations, so they compare only between sites with like neighbours, and to about 0.03 electron. A positive imbalance makes Vzz more positive, but uneven p orbitals, which aren't counted, often outweigh it.", "The gradient at Ir is less sure than the known error says.", "At Fe, Ti and O, a coarser mesh of k-points may change the gradient by up to a quarter, or by 0.04 × 10²¹ V/m² where it is small.", "The remaining notes are on the crystal's structure and ground state.", "The Ir ions lie on a symmetry axis and, by a rough count from the net moment, may have their d level partly filled, and no run started from a Jahn–Teller distortion that alternates from ion to ion. So r²SCAN+U could have missed a gap that needs such a distortion, or an order of the orbitals or charges.", "The electrons with a U may settle in several states, and this is the lowest that a search found in this cell.", "The crystal comes out as a metal with its U, which suits insulators: a U favours moments, and an order of charges or orbitals that would open a gap can be missed."]}, "run_times": {"this_property": ["r²SCAN+U single point with electric field gradients (18 atoms, 1,296 k-points, spin-polarised): 2.6 min on 16 vCPUs (Intel Xeon).", "r²SCAN+U single point with electric field gradients on a coarser k-mesh as a check (18 atoms, 600 k-points, spin-polarised): 90 s on 4 vCPUs (Intel Xeon).", "r²SCAN+U single point (18 atoms, 600 k-points, spin-polarised): 29 s on 16 vCPUs (AMD EPYC).", "Together these used 55 vCPU-minutes."]}}